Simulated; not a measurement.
{"formula": "Ti4InGaN2", "space_group": "P-6m2", "property": "Bader charges", "method": {"name": "r²SCAN, with Bader's analysis of the density", "program": "our DFT code", "known_error": "In our tests on over 100 crystals, our DFT code's and VASP's mean charges of an element differed by 0.01 e in the median, and by about 0.3 e at most, in perchlorates, where our DFT code's match a calculation with all the electrons."}, "notes": ["Sites are numbered by element in the order of the structure's list, and are given only where an element's atoms differ by 0.05 e or more.", "A Bader charge is not an oxidation state: in a salt it's usually smaller, and in an alloy it also counts how the atoms share the space.", "Our own script averages the atoms' charges, and gives any maximum of the density on a bond between two like atoms of a non-metal or metalloid to those atoms.", "Electrons between the atoms, as in an electride, count as an atom's unless the density has a maximum there."], "structure": {"cell": {"a": 3.033, "c": 13.642}, "sites": [["Ti", "2g", 0, 0, 0.3426], ["Ti", "2h", "1/3", "2/3", 0.176], ["In", "1a", 0, 0, 0], ["Ga", "1d", "1/3", "2/3", 0.5], ["N", "2i", "2/3", "1/3", 0.2587]], "relaxed_in": "r²SCAN", "starting_structure": "a calculated one from the Open Quantum Materials Database"}, "values": {"mean_charges_e": {"Ti": 1.43, "In": -0.86, "Ga": -1.02, "N": -1.93}, "charges_of_unlike_sites_e": {"Ti1": 1.46, "Ti2": 1.4}, "mean_basin_volumes_Å3": {"Ti": 10.1, "In": 24.1, "Ga": 21.2, "N": 11.6}}, "ground_state": {"method": "r²SCAN", "program": "our DFT code", "energy_above_hull_meV_per_atom": 4, "magnetic_order": "none"}, "run_times": {"this_property": ["Our DFT code, r²SCAN single point with Bader charges (8 atoms, 1,024 k-points): 27 s on 4 vCPUs (AMD EPYC)."]}}